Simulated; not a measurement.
{"formula": "BaRuIrO6", "space_group": "P312", "property": "magnetic ordering temperature, exchange couplings and magnons", "method": {"name": "r²SCAN linear response, with a classical Monte Carlo", "program": "The DFT code and UppASD 6.0.2"}, "notes": ["The spins are turned slightly, with all the electrons free to relax, and the energy is mapped on E = −Σ J e·e over pairs of unit vectors, so a positive J favours parallel spins.", "The magnons are from linear spin-wave theory without anisotropy.", "The Curie–Weiss temperature is much rougher than an ordering temperature, and can have the wrong sign where couplings compete.", "A coupling's neighbours are the number of such pairs that an atom of its first site has, on average.", "The values leave out spin–orbit coupling.", "The remaining notes are on the crystal's structure and ground state.", "The magnetic orders were compared without spin–orbit coupling, which is strong on Ru and Ir, and can change which is lowest.", "r²SCAN can choose the wrong magnetic order, or give one to a crystal that really has none."], "caution": "Some of these results are doubtful; see the notes after them.", "values": {"neel_temperature_K": 326, "mean_field_temperature_K": 566, "curie_weiss_temperature_K": -301, "model_keeps_the_order": true, "magnon_bandwidth_meV": 262, "fastest_magnon_speed_km_per_s": 24, "slowest_magnon_speed_km_per_s": 4.4, "mean_spins_with_what_they_induce_μB": {"Ru": 2.18, "Ir": 1.18}, "chief_couplings": [{"pair": "Ru–Ir", "distance_Å": 3.05, "neighbours": 3, "spins": "opposed", "J_meV": -34.3}, {"pair": "Ru–Ir", "distance_Å": 6.11, "neighbours": 3, "spins": "opposed", "J_meV": -4.9}, {"pair": "Ru–Ru", "distance_Å": 5.29, "neighbours": 6, "spins": "parallel", "J_meV": 4.2}, {"pair": "Ru–Ru", "distance_Å": 5.59, "neighbours": 2, "spins": "opposed", "J_meV": -1.9}, {"pair": "Ir–Ir", "distance_Å": 5.29, "neighbours": 6, "spins": "parallel", "J_meV": 4.3}]}, "structure": {"cell": {"a": 5.289, "c": 5.586}, "sites": [["Ba", "1a", 0, 0, 0], ["Ru", "1d", "1/3", "2/3", 0.5], ["Ir", "1f", "2/3", "1/3", 0.5], ["O", "6l", 0.0018, 0.3897, 0.6896]], "relaxed_in": "r²SCAN", "starting_structure": "a calculated one from the Alexandria database"}, "ground_state": {"method": "r²SCAN", "program": "dft", "energy_above_hull_meV_per_atom": 14, "magnetic_order": "antiferromagnetic"}, "notes_on_the_results": {"notes": ["In this calculation it is an insulator.", "All of one atom's couplings add up to: Ru +147, Ir +146 meV. In such a sum each counts as positive where it favours this order. The model fades them out between 7 and 14 Å, and each sum is of the faded ones, though the chief couplings are given whole. In the model, parallel spins lie 121 meV per spin above this order, with the structure held.", "In the model this order is stable against every small turn, so no spiral, canting or other order lies lower.", "In one direction its order has next to no stiffness, since its layers or chains are hardly coupled or since couplings cancel, and a lone layer or chain of such spins never quite orders. So the Monte Carlo's figure is only an estimate: the temperature at which the order spreads across the finite sample that was simulated, or across one of its layers. Whether and where the real crystal orders would depend on its anisotropy and on quantum fluctuations, which are left out.", "The response is on a k-mesh of 147 points, with a smearing of 0.05 eV.", "Moments on 4d and 5d elements, here Ir and Ru, often shrink when they're turned far, which this model leaves out.", "With the same couplings, quantum spins that all had one S would have mean-field and Curie–Weiss temperatures (S + 1)/S times as large as these classical ones. But the model's moments differ in size, and if the real spins do too, no such factor holds.", "The remaining notes are on the crystal's structure and ground state.", "The gap with spin–orbit coupling isn't given, since it didn't pass our checks.", "Without a U, the gap in r²SCAN of a compound with moments on an open d shell can be several times too narrow."]}, "run_times": {"this_property": ["r²SCAN single point (18 atoms, 75 k-points, spin-polarised, light settings): 19 s on 4 vCPUs (AMD EPYC).", "r²SCAN single point with exchange couplings (18 atoms, 147 k-points, spin-polarised): 6.4 min on 16 vCPUs (Intel Xeon).", "UppASD, classical Heisenberg Monte Carlo temperature scan with the model's ground state and spin waves (4 spins and 350 couplings per cell, supercells of some thousands of spins): 4.7 min on 2 vCPUs (AMD EPYC).", "Together these used 1.9 vCPU-hours."]}}